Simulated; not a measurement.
{"film": "amorphous InGaZnO₄ (cooled at 3 K/ps)", "defect": "one added F", "series": "Added F atoms in amorphous InGaZnO₄ (cooled at 3 K/ps), from site to site", "method": "Plane-wave PAW DFT in our DFT code, at the one k-point (¼, ¼, ¼) and at the film's own fixed lattice. r²SCAN found the structures, with the middle of a smooth cutoff at 330 eV in the searches and then at 540 eV. HSE06, DD-PBE0 and HISS are single points at those structures, at 510 eV. DD-PBE0 has 1/ε∞ = 0.275 of exact exchange, by the film's calculated ε∞, and HISS is a double range-separated hybrid. An even number of electrons was relaxed without spin, and then tested for a lower magnetic state in r²SCAN, but not in the hybrids. \"HSE06, relaxed\" is no single point, but has each structure converged again in HSE06. At each charge DFT relaxed starting structures about the site. Where a first round of those gave a form of the wanted sort, with an even number of electrons, a learned potential proposed more. The lowest form of that sort was taken, which needn't be the lowest in the cell. Where hops were searched, it then settled, step by step, into any lower minimum that it reaches with its charge kept, either over less than 0.2 eV or, if that minimum is no hop away, by a way no higher than its lowest hop. The film wasn't annealed about it. Only the ion F⁻ was searched, between the film's atoms or in the place of an O that it pushes out. The first starts lay within about 3.5 Å of the chosen O, and were followed wherever they relaxed to. A formation energy has the Fermi level at the same method's conduction edge, counts F from ½F₂ at rest, and has Kumagai and Oba's correction for a charge's images. The edges are from a 2×2×2 mesh through Γ. Electrons that spread over more than a quarter of the atoms are the band's, and give no value. Atoms' charges and spins, lengths and harmonic wavenumbers are r²SCAN's, the last with all but the defect's own atoms held. A free energy adds the ideal gases, those atoms' modes and an O₂'s spin states, less the chosen O's three modes for each O of the film that those atoms include or replace, and no other change in the film's vibrations or edges. To see whether the glass itself had relaxed, each of r²SCAN's forms was undone and relaxed, which can miss a gain. A form one hop away wasn't, and may include one. It's the end of a hop that was recorded, and others may end lower. In, Ga and Zn count as bonded to O, F or N within 2.65, 2.35 and 2.5 Å, and to Cl within 0.35 more. Two anions are bonded within 2.1 Å, or 2.3 with Cl. A metal's count of O leaves out an added O₂. Its bond to O is broken or made if it passes that length by 0.15 Å on both sides. Coordinates are in Å from the middle of the defect's anions, or from the O that has most of a lone hole, as are a form's distances to the chosen site and to other forms. The film's change leaves out any atom that is added or taken out, with its bonds.", "film's_making": "The film is modelled by 8 cubic, periodic and stoichiometric cells of 168 atoms, with no surface and no hydrogen of their own. A learned potential cooled each from a melt, at 3 K/ps from 1,900 to 700 K, at no pressure. r²SCAN relaxed the cells to zero pressure, though a cube keeps a shear stress of about 1 GPa, and aged them: it put a vacancy (neutral, and +2) or a proton at each O, or a hydride beside each metal atom, relaxed, undid that and relaxed again, and kept any form that was over 0.04 eV lower with no O–O or metal–metal bond. A wider search can still find lower ones. A sputtered or ALD film isn't made so, and its structure may differ.", "known_errors": "At 30 sites of ten such defects in three compositions, r²SCAN's search was repeated with up to twice the starts and other random shakes. Of their 55 forms, 51 kept their energy within 0.05 eV. The other four differed by 0.3 to 0.5 eV (20 to 35% of r²SCAN's mean gap), two each way, so a search can miss a lower form. In cells four times as large, relaxed again in r²SCAN at the lower cutoff and with no new search, 55 formation energies moved by 0.13 eV, and 39 levels by 0.12 (root mean squares; both about 9% of that gap). Those of charged added O, of two holes and of two trapped electrons moved by up to 0.5. At the same structures, 16 r²SCAN levels differed in VASP by 0.04 eV, and 47 formation energies by 0.08 (root mean squares; 3 and 6% of that gap).", "lab_check": "No energy or level of this defect in an amorphous film was compared with a measurement, so those and their trends with composition are unchecked. In crystals, the enthalpies of making ZnF₂ and GaF₃ from their metals' oxides and F₂, with O₂ given off, were compared with measured ones, at 298 K and with r²SCAN's harmonic modes. HSE06's were 2.5% off (0.05 eV for each F; a root mean square), within our bar of 0.2 eV, r²SCAN's and DD-PBE0's 3%, and HISS's 6%. HSE06's gap of amorphous InGaZnO₄ is 21% under measured ones, and DD-PBE0's and HISS's are 8 to 9% over.", "cell": {"atoms": "In24 Ga24 Zn24 O96", "side_Å": 12.8, "film's_density_g/cm³": 5.88}, "site": "cell 8, site 156, an O that was chosen at random, apart from its cell's others", "cell's_gap_eV": {"r²SCAN": 1.43, "HSE06": 2.55, "DD-PBE0": 3.5, "HISS": 3.5, "HSE06, relaxed": 2.6}, "calculated_static_permittivity_in_the_correction": 12.8, "charges": [{"charge": "−1", "starting_structures": "45", "it_is": "a fluoride ion", "its_anions": [{"atom": "F", "its_metals_(and_how_many_O_each_has)": "In at 2.17 Å (5 O), In at 2.23 Å (5 O), Zn at 2.47 Å (4 O)", "Bader_charge_e": -0.8}], "from_the_chosen_site_Å": 4.45, "film's_change": {"furthest_move": "Zn by 0.59 Å", "move_over_0.5_Å": "1 Zn", "bonds_broken": "1 Zn–O", "bonds_made": "1 Zn–O"}, "atoms_within_3.5_Å_xyz": "F 0.00 0.00 0.00; In 1.23 -0.07 -1.79; In -0.54 -2.16 0.01; Zn 0.03 0.07 2.47; O -1.73 1.69 -0.54; O 1.63 -1.87 -0.69; Ga -2.54 0.37 0.46; O 1.96 0.31 1.73; O 0.56 -1.84 1.89; O -2.38 -1.24 -0.48; Ga 2.17 -1.36 1.03; Zn 1.82 2.08 0.85; O -1.92 -0.07 2.18; O 2.28 1.68 -0.95; O -0.44 -0.91 -2.90; O 0.17 2.69 1.68; Ga -1.01 3.12 0.33", "its_own_atoms'_wavenumbers_cm⁻¹": [358, 297, 268], "formation_energy_eV": {"r²SCAN": -3.02, "HSE06": -2.92, "DD-PBE0": -3.36, "HISS": -3.54, "HSE06, relaxed": -2.95}, "of_which_the_images'_correction_in_r²SCAN_eV": 0.1, "to_add_for_a_free_energy_eV": {"against": "1 bar of F₂", "100 °C": 0.34, "250 °C": 0.46}}], "note_on_the_runs": "A run of rough relaxations has up to four, with the time of all and the steps of the longest.", "run_times": ["rough r²SCAN relaxations of a search, in our DFT code, 13 runs (168 to 169 atoms): 65 to 1,146 s each on 4 vCPUs (AMD EPYC, Intel Xeon).", "relaxations with a learned potential, and not DFT (169 atoms): 7 s on one shared H100.", "r²SCAN relaxation and single point, in our DFT code, 2 runs (168 to 169 atoms): 188 to 213 s each on 8 vCPUs (AMD EPYC).", "single points in HSE06, DD-PBE0, HISS, with the search for lower states, in our DFT code (169 atoms): 40 s on one H100.", "HSE06 relaxation and single point, in our DFT code (169 atoms): 23 s on one H100.", "r²SCAN force constants by finite differences, in our DFT code, 2 runs (168 to 169 atoms): 280 to 834 s each on 8 vCPUs (AMD EPYC, Intel Xeon).", "the molecule F₂ in each method, with its modes, in our DFT code (2 atoms): 213 s on 8 vCPUs (Intel Xeon).", "rough r²SCAN relaxations of a search, in our DFT code (168 atoms): 69 s on 8 vCPUs (AMD EPYC).", "single points in HSE06, DD-PBE0, HISS, with the search for lower states, in our DFT code (168 atoms): 41 s on one H200.", "HSE06 relaxation and single point, in our DFT code (168 atoms): 24 s on one H200.", "single points in r²SCAN, HSE06, DD-PBE0, HISS, with the search for lower states, in our DFT code (168 atoms): 112 s on one H200.", "single points in HSE06, with the search for lower states, in our DFT code (168 atoms): 37 s on one H200."]}